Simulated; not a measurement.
{"formula": "LiTl4Pa3Se8", "space_group": "R-3m", "property": "electric field gradients and quadrupole couplings", "method": {"name": "r²SCAN+rVV10", "program": "dft", "known_error": "In our tests on 74 crystals, none a known magnet or with a U, 83 quadrupole couplings lay typically 10% from the measured ones, but small ones can be far off, and in four salts with nearly degenerate d orbitals Fe's Mössbauer splittings were mostly 1.6 to 3 times too large."}, "notes": ["The gradients are for atoms at rest. Vzz is the tensor's principal value of largest size. A site's number counts its element's sites in the structure's order.", "Spin–orbit coupling is left out, which can move the gradients at and beside Tl and Pa. In our tests it moved some heavy elements' by next to nothing, and Bi's in Bi₂Se₃ by over half.", "At Tl1, Tl2, Se1 and Se2, a coarser mesh of k-points may change the gradient by up to a quarter, or by 0.04 × 10²¹ V/m² where it is small.", "We haven't compared a gradient at Tl1 and Tl2 with measurement, so the known error doesn't cover it.", "The gradients are those of the magnetic state, whose order, uneven filling of the orbitals or slight distortion can give a site a gradient or an asymmetry that the structure's symmetry forbids. Where it makes a site's atoms differ, the largest is given.", "The remaining notes are on the crystal's structure and ground state.", "Few compounds of Pa have been made, so a missing competing phase is likelier than usual.", "A partly filled 5f shell has several states in r²SCAN, and a calculation can end in one that is up to 0.1 eV per atom above the lowest, with another gap and another ranking of the magnetic orders.", "r²SCAN puts the filled 5f levels of protactinium too high and the empty ones too low, which can close a gap.", "r²SCAN+rVV10 can give a metal moments that are too large, or that the real one lacks, and can choose the wrong order."], "caution": "Some of these results are doubtful; see the notes after them.", "structure": {"cell": {"a": 8.26, "c": 23.316}, "sites": [["Li", "3a", 0, 0, 0], ["Tl", "3b", 0, 0, 0.5], ["Tl", "9d", 0.5, 0, 0.5], ["Pa", "9e", 0.5, 0, 0], ["Se", "6c", 0, 0, 0.2628], ["Se", "18h", 0.1653, 0.8347, 0.5982]], "relaxed_in": "r²SCAN+rVV10", "starting_structure": "a calculated one from the Alexandria database"}, "values": {"sites": {"Li": {"Vzz_1e21_V_per_m2": 0.0}, "Tl1": {"Vzz_1e21_V_per_m2": -5.66, "asymmetry": 0.0}, "Tl2": {"Vzz_1e21_V_per_m2": -4.27, "asymmetry": 0.13}, "Pa": {"Vzz_1e21_V_per_m2": null}, "Se1": {"Vzz_1e21_V_per_m2": 3.28, "asymmetry": 0.0}, "Se2": {"Vzz_1e21_V_per_m2": 3.79, "asymmetry": 0.23}}}, "ground_state": {"method": "r²SCAN+rVV10", "program": "dft", "energy_above_hull_meV_per_atom": 37, "magnetic_order": "antiferromagnetic", "kind_of_order_is_decided_in_this_method": false}, "notes_on_the_results": {"notes": ["In 10²¹ V/m², Vzz comes out as −7.14 (asymmetry 0.93) at Pa. That isn't given as a value, since the f shell may be partly filled, and this calculation can't be relied on for which of its orbitals are filled.", "At Li, Vzz is under 0.005 in size, and is counted as zero.", "Where the asymmetry is near 1, Vzz's sign and axis say little.", "The remaining notes are on the crystal's structure and ground state.", "The ground state's moments on protactinium are the spins alone, without the orbital moments that spin–orbit coupling brings. The real moments on protactinium, and their order, may be quite different, or they may vanish.", "The magnetic order is undecided, since the lowest states are too close to rank with confidence."]}, "run_times": {"this_property": ["r²SCAN+rVV10 single point with electric field gradients, 2 runs (32 atoms, spin-polarised): 86 s (64 k-points) and 4.3 min (196 k-points) on 16 vCPUs."]}}